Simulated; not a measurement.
{"formula": "CsAgYBr5", "space_group": "C2/c", "property": "effective masses", "method": {"name": "r²SCAN+rVV10 without spin–orbit coupling or phonons, as the bare bands' conductivity masses, averaged over each edge's carriers at 300 K", "program": "The DFT code and BoltzTraP2 26.3.1", "known_error": "In our tests against HSE06 with spin–orbit coupling, r²SCAN's mean masses were 8% off for the electrons of 12 semiconductors and 13% off for the holes of nine, which were mostly too light."}, "notes": ["A carrier's mass is the harmonic mean over directions.", "The distance to the next band is the least at one k-point, among the states within 0.1 eV of the edge.", "The remaining notes are on the crystal's structure and ground state.", "r²SCAN+rVV10 puts Cu's and Ag's filled d levels too high, so such a compound's gap is typically 1 to 2 eV too narrow, and can close."], "structure": {"cell": {"a": 9.064, "b": 12.689, "c": 10.452, "beta": 107.49}, "sites": [["Cs", "4e", 0, 0.3564, 0.25], ["Ag", "4e", 0, 0.6757, 0.25], ["Y", "4a", 0, 0, 0], ["Br", "4e", 0, 0.0757, 0.25], ["Br", "8f", 0.1078, 0.1993, 0.591], ["Br", "8f", 0.196, 0.4294, 0.9589]], "relaxed_in": "r²SCAN+rVV10", "starting_structure": "a calculated one from the Alexandria database"}, "values": {"electron_mass_mₑ": 0.65, "electron_masses_by_direction_mₑ": {"at 14° from the normal to the ab plane": 0.45, "along b": 0.71, "at 14° from a": 1.1}, "electron_density_of_states_mass_mₑ": 0.64, "effective_density_of_conduction_states_at_300_K_per_cm3": 1.3e+19, "conduction_bottom_at": "Γ", "distance_to_the_next_conduction_band_eV": 0.44, "hole_mass_mₑ": 1.6, "hole_masses_by_direction_mₑ": {"at 3° from a": 1.0, "at 3° from the normal to the ab plane": 2.1, "along b": 2.3}, "hole_density_of_states_mass_mₑ": 1.5, "effective_density_of_valence_states_at_300_K_per_cm3": 4.5e+19, "valence_top_at": "Γ", "distance_to_the_next_valence_band_eV": 0.15}, "ground_state": {"method": "r²SCAN+rVV10", "program": "dft", "energy_above_hull_meV_per_atom": 56, "magnetic_order": "none"}, "run_times": {"this_property": ["r²SCAN+rVV10 single point with band energies, 5 runs (16 atoms, 18 k-points): from 11 s (bands at 173 k-points) to 47 s (bands at 320 k-points) on 16 vCPUs, summing to 2.1 min.", "BoltzTraP2, band interpolation and Boltzmann transport (16 atoms, 5 bands, 381 irreducible k-points): 4 s on 4 vCPUs (AMD EPYC).", "Together these used 34 vCPU-minutes."]}}